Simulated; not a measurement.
{"formula": "Ca2AgBiS4", "space_group": "Fmm2", "property": "point defect", "of": {"defect": "Bi vacancy"}, "method": {"name": "r²SCAN supercell at one k-point, searched from several starting structures in PBEsol, corrected for its size, and set against HSE06's band edges", "program": "VASP 6.6.1, with our DFT code for the band edges and the permittivity, and pydefect 0.10.1 for the correction", "known_error": "This sort of defect wasn't checked systematically, but donors' levels deeper than 0.1 eV were 0.4 eV from measured ones on average, and anion vacancies' 0.6 eV, and localised holes were up to 0.8 eV too deep; formation energies were 0.5 eV off for Schottky and Frenkel pairs, nearly all in halides, and a like calculation of neutral oxygen vacancies was 0.8 eV off."}, "notes": ["Charges from +1 to −3 were calculated, in a supercell of 48 atoms whose images lie 10.6 Å apart. There, at one mean-value k-point, away from Γ, VASP relaxed 30 defect structures with PBEsol, and then, with r²SCAN, the best at each charge that the defect held. A relaxation stops, often at its first step in the second functional, once it is predicted to gain under 4 meV more in the first or 8 meV in the second, and that gain is counted. One that runs out of steps may have up to 50 meV left. The size correction (after Kumagai and Oba) uses a static permittivity of 26 to 71 by axis.", "Only the nearest neighbours are listed, so longer bonds may be left out.", "The remaining notes are on the crystal's structure and ground state.", "The ground state's two gaps alone don't show whether spin–orbit coupling has inverted the bands.", "r²SCAN puts Cu's and Ag's filled d levels too high, so such a compound's gap is typically 0.6 to 1.1 eV too narrow, and can close.", "With spin–orbit coupling a gap in r²SCAN is usually too narrow, unless the bands are inverted, so it needn't be nearer the real one than the gap without."], "caution": "Some of these results are doubtful; see the notes after them.", "values": {"host_band_gap_eV": 1.31, "stable_charges": null, "transition_levels": [{"charges": "-1/-2", "above_valence_band_eV": null, "below_conduction_band_eV": null}, {"charges": "-2/-3", "above_valence_band_eV": 0.31, "below_conduction_band_eV": 1.0}], "formation_energy_with_fermi_level_at_valence_band_top_eV": {"+1": 1.37, "-1": null, "-2": 1.78, "-3": 2.09}, "formation_energy_with_fermi_level_in_mid_gap_eV": 0.12, "growth_for_these_energies": {"favours_the_defect": "most", "chemical_potentials_from_elements_at_0_K_eV": {"Bi": -1.04}, "in_equilibrium_with": ["the phases into which the crystal would decompose, in its place", "solid AgBiS₂ from our own calculations", "solid AgS₂ (structure by analogy)"]}, "opposite_growth": {"chemical_potentials_from_elements_at_0_K_eV": {"Bi": -0.49}, "in_equilibrium_with": ["the phases into which the crystal would decompose, in its place", "elemental Ag", "solid AgBiS₂ from our own calculations", "solid AgBi₃S₅ from the Materials Project"], "adds_to_formation_energy_eV": 0.55}, "unpaired_electrons": {"-2": 1, "-3": 0}}, "structure": {"cell": {"a": 8.003, "b": 11.466, "c": 8.03}, "sites": [["Ag", "4a", 0, 0, 0], ["Ca", "8b", 0.25, 0.25, 0.2178], ["Bi", "4a", 0, 0, 0.4846], ["S", "8c", 0, 0.2459, 0.4687], ["S", "8d", 0.2394, 0, 0.7117]], "relaxed_in": "r²SCAN", "starting_structure": "a calculated one from the Alexandria database"}, "ground_state": {"method": "r²SCAN", "program": "our DFT code", "energy_above_hull_meV_per_atom": 13, "magnetic_order": "none"}, "notes_on_the_results": {"notes": ["Aligned by the mean electrostatic potential, HSE06's valence-band top lies 0.35 eV below r²SCAN's, and its conduction-band bottom 0.05 eV above r²SCAN's, whose gap is 0.91 eV with the supercell's settings. These values leave out spin–orbit coupling, which narrows the ground state's gap by 0.68 eV. Unless it is said below, a deep level stays put while those edges move, so its depth changes by that edge's shift.", "At the level (−2/−3) the hole is localised on and around one Ag (one with 5 S neighbours), though it is at the point of spreading. Its energy is taken from the orbital that it empties, in the distorted cell with that orbital filled, since r²SCAN would spread it out, and moves with the valence-band top from r²SCAN to HSE06. In our tests holes that spread this far over their neighbours came out 0.2 to 0.3 eV too deep in a cell of the usual size. So this acceptor may really be shallow.", "At a charge of −3, its 6 nearest S (at first 2.65 to 3.02 Å away) move by up to 0.3 Å outwards. At a charge of +1, one S atom nearby moves 2.2 Å, into the empty site, and then has 2 S at 2.10 Å. At a charge of −2 the defect has the localised hole. 26% of its orbital is on one Ag, with 12% on another Ag and 28% in all on three S, up to 5.6 Å away. The first Ag's 5 bonds to S, of 2.54 to 3.06 Å, change by between −0.26 and +0.07 Å. The Ag moves 0.42 Å relative to those neighbours.", "At a charge of −1 it or the atoms near it can rearrange, but the best such structure that was found misses being stable by 0.23 eV where it comes nearest: one S atom nearby moves 1.4 Å towards the site, and then has 1 S at 2.14 Å and 1 Ag at 2.42 Å.", "These energies put the crystal 13 meV per atom above its competing phases of other formulas, which is within the functional's error, so it is taken as level with them, which narrows the chemical potentials' range or fixes them.", "The following capture's numbers are only for information, and aren't settled, since the carrier is loosely trapped, and in GaN such a one's emission came out 0.8 eV too low. At a charge of −2 the defect can capture an electron from the conduction-band bottom, which frees 1.00 eV. The atoms then move, by 6.3 amu^½ Å in mass-weighted distance, and give 0.27 eV to phonons, so the emission peaks at 0.73 eV. Of that relaxation, 0.13 eV is the correction for the cell's size, mostly for the ions' polarisation beyond it. The motion and its forces are only those within the cell. By the forces that set off that motion, the phonons' mean energy is 22 meV, and so the Huang–Rhys factor is 13. That makes the band 0.18 eV wide at half its height in the cold, and 0.29 eV at 300 K. The two states' parabolas cross 0.48 eV up, which is the classical barrier to capture without light. Any error in HSE06's gap passes into these energies.", "At a charge of +1, −1 and −2 at least one starting structure didn't settle, or rearranged the whole cell, and is left out. At a charge of −1 or above, the vacancy's holes can bond the anions around it in many ways. So further starting structures brought those anions together, or moved one towards the empty site. The most promising new structures, if any, were also relaxed in r²SCAN, and count where it finds them clearly lower. A still lower one isn't ruled out.", "These further numbers aren't settled. A state at a charge of −2 isn't counted, since some of the charge is in a band. If it is counted, then by r²SCAN's own states, at +1, 0, −1, −2 and −3, without the trapped one, (0/−1) lies 0.73 eV inside the valence band, the metastable (−1/−2) lies 0.18 eV above the valence-band top and (+1/−3) lies 0.18 eV above the valence-band top. A carrier in a wide orbital is counted from its band edge there, and moves with it from r²SCAN to HSE06. The energy of so spread a hole depends on the cell. At its one k-point, the perfect crystal's highest filled level lies 0.30 eV below the valence-band top.", "Whether a charge more positive than −1 is stable isn't known, since that turns on an energy that this method can't give.", "These numbers aren't settled, and are only for information. The charges that came out stable are +1, −2 and −3. With the Fermi level at the valence-band top, the formation energy came out at 1.76 eV or less at a charge of −1. A bound isn't a run's energy, but that of the next charge with a weakly bound carrier added. Counted from the valence-band top, the runs put the level (+1/−2) at 0.14 eV.", "With the Fermi level less than 0.61 eV below the conduction-band bottom its energy is below zero, so it would form until it had pushed the Fermi level back."]}, "run_times": {"this_property": ["Our DFT code, r²SCAN single point (8 atoms, 4×4×4 k-mesh): 14 s on 4 vCPUs (AMD EPYC).", "Our DFT code, HSE06 single point with band energies (8 atoms, 75 k-points, bands at 7 k-points): 79 s on 16 vCPUs (AMD EPYC).", "Our DFT code, HSE06 single point (8 atoms, 75 k-points): 37 s on 16 vCPUs (AMD EPYC).", "Our DFT code, r²SCAN single point with band energies (8 atoms, 5×5×5 k-mesh, bands at 4 k-points): 10 s on 4 vCPUs (AMD EPYC).", "Our DFT code, r²SCAN DFPT Γ-point phonons, permittivity and Born charges with their ground state (8 atoms, 128 k-points, 9×9×9 k-mesh for the density and further k-points of its own for the field's response): 2.1 min on 16 vCPUs (AMD EPYC).", "Our DFT code, r²SCAN DFPT Γ-point phonons with their ground state (8 atoms, 432 k-points): 50 s on 16 vCPUs (AMD EPYC).", "pydefect, finite-size charge corrections, 38 runs: 2 to 6 s each on 4 vCPUs (AMD EPYC), summing to 1.8 min.", "Its runs, timed or not, include those on the perfect crystal, and any on an element, but not those behind its hull of competing phases."]}}